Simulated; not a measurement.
{"property": "energy of a planar fault", "host": "GaP", "host_structure": "zinc-blende", "fault": "coherent twin boundary on (1 1 1)", "condition": "+2% of biaxial strain", "series": ["The coherent twin boundary on (1 1 1) in zinc-blende GaP, by biaxial strain"], "definition": "The energy is the excess over the perfect crystal, for each unit of the fault's area. The twin is a rotated one, which keeps the crystal's polarity. The strain lies in the fault's plane, and the crystal is free along the normal.", "method": "r²SCAN, with plane waves and PAW, in a periodic cell of 44 atoms with no vacuum, and two boundaries in its 69 Å. The stacking defines the structure, so none was searched for. The atoms and the cell relaxed along the normal, keeping the threefold symmetry. The plane waves faded out smoothly about a cutoff of 360 eV, with Gaussian smearing of 0.01 eV, and energies are taken to zero width. It was relaxed on 7×7×1 k-points, and its energy is on 12×12×1. The DFT code's search for lower electronic states ran on each final structure, and included magnetic ones. HSE06, PBEsol and LDA repeated it as single points on r²SCAN's structures, at 300, 300 and 300 eV. The structures were scaled by 0.998 for PBEsol and 0.989 for LDA, which brings the pure host to that functional's own volume. HSE06 took the coarser mesh, and its energies add r²SCAN's change from that to the finer one. TASK gave band edges alone. There is no spin–orbit coupling, and no vibration or temperature. Neighbours are listed out to 2.88 Å, or to 1.22 times the nearest one's distance if that is more.", "known_errors": "Against measured intrinsic, I2 and single Shockley faults in 20 semiconductors, the median error was 10% (6 mJ/m²) in r²SCAN, 11% in HSE06, 18% in PBEsol and 29% in LDA. r²SCAN missed by a factor of 1.7 to 4.6 in ZnO, where it was low, and in GaN, InN, BeO, ZnS and ZnSe, where it was high. Other stackings' energies weren't checked. Cells half as long again moved 14 faults' energies by 1.2 mJ/m² (0.5%) on average, and at most by 9 (2.5%). The effect of strain or of carriers hasn't been checked against measurements.", "fault_energy_mJ_per_m2": {"r2SCAN": 29.7, "HSE06": 24.9, "PBEsol": 24.8, "LDA": 26.7}, "agreement": "The methods agree on the sign. They span 4.9, or 18% of their mean size.", "band_edges": {"about": "These are one-electron levels of the repeated cell, with no exciton. Each shift is from the perfect crystal's edge, aligned by the atoms' potentials midway between faults, and a narrowing over the gap means that the bands overlap. r²SCAN looked for the edges at the crystal's valleys and along lines of the plane's zone, and the other functionals took its best k-points, which are in the cell's first two reciprocal vectors. A share is a level's within 4 Å of a fault's middle, where 18% of the atoms lie. A level that the fault binds weakly or repels depends on the faults' spacing, and on the field that their steps of potential leave between them. A shift away from the gap comes from the repetition, and a lone fault has none. Against 12 measured falls of an exciton's energy at stacking faults, HSE06's narrowing had a median error of 23% (0.03 eV). It was within 15% for six of seven faults in 4H-SiC and 78% too large for the (4,1) fault, and 31 to 52% too small in GaN, ZnO and GaAs. Other boundaries' levels weren't checked. Cells half as long again moved five narrowings by 0.02 eV (14%) on average, and more than doubled 3C-SiC's, which is polar.", "HSE06": {"perfect_gap_eV": 1.994, "narrowing_eV": 0.056, "last_filled_level": {"shift_eV": -0.005, "share_near_a_fault": 0.18, "k_in_the_plane": [0.0, 0.0]}, "first_empty_level": {"shift_eV": -0.062, "share_near_a_fault": 0.59, "k_in_the_plane": [0.0, 0.0]}}, "r2SCAN": {"perfect_gap_eV": 1.532, "narrowing_eV": 0.05, "last_filled_level": {"shift_eV": -0.006, "share_near_a_fault": 0.18, "k_in_the_plane": [0.0, 0.0]}, "first_empty_level": {"shift_eV": -0.055, "share_near_a_fault": 0.57, "k_in_the_plane": [0.0, 0.0]}}, "TASK": {"perfect_gap_eV": 2.104, "narrowing_eV": 0.059, "last_filled_level": {"shift_eV": -0.006, "share_near_a_fault": 0.18, "k_in_the_plane": [0.0, 0.0]}, "first_empty_level": {"shift_eV": -0.064, "share_near_a_fault": 0.61, "k_in_the_plane": [0.0, 0.0]}}, "agreement_on_the_narrowing": "The methods agree on the sign. They span 0.009, or 16% of their mean size."}, "rise_in_an_electron's_potential_energy_across_the_fault_towards_the_cation_face_eV": {"r2SCAN": 0.002, "HSE06": 0.006, "PBEsol": 0.0, "LDA": -0.004}, "at_the_fault_r2SCAN": {"energy_for_each_cell_of_the_plane_meV": 24.8, "area_of_that_cell_ang2": 13.39, "on_the_coarser_mesh_mJ_per_m2": 29.8, "expansion_along_the_normal_ang": 0.021, "layers_by_cubic_or_hexagonal_stacking": "ccccchcccccccccchccccc", "nearest_inequivalent_atoms": [{"element": "P", "height_ang": -5.08, "stacking": "cubic", "neighbours_ang": "1 Ga at 2.364, 3 Ga at 2.394", "bader_charge_e": -0.92}, {"element": "Ga", "height_ang": -4.32, "stacking": "cubic", "neighbours_ang": "1 P at 2.362, 3 P at 2.394", "bader_charge_e": 0.92}, {"element": "P", "height_ang": -1.96, "stacking": "cubic", "neighbours_ang": "1 Ga at 2.362, 3 Ga at 2.396", "bader_charge_e": -0.92}, {"element": "Ga", "height_ang": -1.19, "stacking": "hexagonal", "neighbours_ang": "1 P at 2.377, 3 P at 2.396", "bader_charge_e": 0.92}, {"element": "P", "height_ang": 1.19, "stacking": "hexagonal", "neighbours_ang": "1 Ga at 2.377, 3 Ga at 2.395", "bader_charge_e": -0.92}, {"element": "Ga", "height_ang": 1.95, "stacking": "cubic", "neighbours_ang": "1 P at 2.362, 3 P at 2.395", "bader_charge_e": 0.92}, {"element": "P", "height_ang": 4.31, "stacking": "cubic", "neighbours_ang": "1 Ga at 2.362, 3 Ga at 2.394", "bader_charge_e": -0.92}, {"element": "Ga", "height_ang": 5.07, "stacking": "cubic", "neighbours_ang": "1 P at 2.364, 3 P at 2.394", "bader_charge_e": 0.92}]}, "perfect_crystal_r2SCAN": {"space_group": "F-43m (216)", "unstrained_cell_to_which_the_indices_refer": {"a_ang": 5.452, "b_ang": 5.452, "c_ang": 5.452, "alpha": 90.0, "beta": 90.0, "gamma": 90.0}, "bulk_modulus_at_fixed_shape_and_sites_GPa": 88, "unstrained_gap_eV": 1.85, "stress_xx_yy_zz_GPa_tension_positive": [3.8, 3.8, 0.0], "atoms": [{"element": "P", "neighbours_ang": "1 Ga at 2.364, 3 Ga at 2.394", "bader_charge_e": -0.92}, {"element": "Ga", "neighbours_ang": "1 P at 2.364, 3 P at 2.394", "bader_charge_e": 0.92}]}, "structure_r2SCAN": {"space_group": "P6_3mc (186)", "cell_ang": [[3.932, 0.0, 0.0], [1.966, 3.405, 0.0], [0.0, 0.0, 68.73]], "atoms_ang": ["Ga 0.000 0.000 -0.022", "P 0.000 0.000 2.342", "Ga 3.932 2.270 3.101", "P 3.932 2.270 5.464", "Ga 1.966 1.135 6.223", "P 1.966 1.135 8.586", "Ga 0.000 0.000 9.345", "P 0.000 0.000 11.708", "Ga 3.932 2.270 12.467", "P 3.932 2.270 14.829", "Ga 1.966 1.135 15.595", "P 1.966 1.135 17.973", "Ga 3.932 2.270 18.734", "P 3.932 2.270 21.097", "Ga 0.000 0.000 21.855", "P 0.000 0.000 24.218", "Ga 1.966 1.135 24.977", "P 1.966 1.135 27.341", "Ga 3.932 2.270 28.099", "P 3.932 2.270 30.463", "Ga 0.000 0.000 31.221", "P 0.000 0.000 33.585", "Ga 1.966 1.135 34.343", "P 1.966 1.135 36.707", "Ga 3.932 2.270 37.465", "P 3.932 2.270 39.829", "Ga 0.000 0.000 40.587", "P 0.000 0.000 42.951", "Ga 1.966 1.135 43.710", "P 1.966 1.135 46.073", "Ga 3.932 2.270 46.832", "P 3.932 2.270 49.194", "Ga 0.000 0.000 49.960", "P 0.000 0.000 52.338", "Ga 3.932 2.270 53.099", "P 3.932 2.270 55.461", "Ga 1.966 1.135 56.220", "P 1.966 1.135 58.583", "Ga 0.000 0.000 59.342", "P 0.000 0.000 61.705", "Ga 3.932 2.270 62.464", "P 3.932 2.270 64.827", "Ga 1.966 1.135 65.586", "P 1.966 1.135 67.950"]}, "run_times": ["r²SCAN relaxation of the perfect crystal, in the DFT code (2 atoms): 7 s on 8 vCPUs (AMD EPYC).", "r²SCAN relaxation of a fault, with single points of it and of the perfect crystal, in the DFT code (44 atoms): 171 s on 16 vCPUs (AMD EPYC).", "HSE06 single points on r²SCAN's structures, in the DFT code (44 atoms): 1,298 s on 16 vCPUs (Intel Xeon Platinum 8488C).", "PBEsol search for the perfect crystal's volume, in the DFT code (2 atoms): 5 s on 8 vCPUs (AMD EPYC).", "PBEsol single points on r²SCAN's structures, in the DFT code (44 atoms): 112 s on 16 vCPUs (AMD EPYC 9755).", "LDA search for the perfect crystal's volume, in the DFT code (2 atoms): 5 s on 8 vCPUs (AMD EPYC).", "LDA single points on r²SCAN's structures, in the DFT code (44 atoms): 494 s on 16 vCPUs (Intel Xeon).", "TASK single points on r²SCAN's structures, in the DFT code (44 atoms): 404 s on 16 vCPUs (Intel Xeon 6975P-C)."]}